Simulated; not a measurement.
{"formula": "MgFeGe", "space_group": "P4/nmm", "property": "plasma frequency and Fermi velocity", "method": {"name": "r²SCAN", "program": "The DFT code and BoltzTraP2 26.3.1", "known_error": "In our tests on 28 metals, its plasma frequencies missed the measured ones by 13% in the median and were mostly too high, most of all in the magnets Fe and FeSn, at 1.7 and 2.6 times the measured."}, "notes": ["BoltzTraP2 interpolated the bands from 196 irreducible k-points. The sums over the Fermi surface are at 300 K, without spin–orbit coupling. The plasma frequency is Drude's, unscreened. All electrons are taken to have one mean free path λ, which isn't calculated. Correlations that make electrons heavier are left out.", "These are the figures of the magnetic order that is given, and can change much with that order.", "The remaining notes are on the crystal's structure and ground state.", "r²SCAN puts the magnetic metals Cr, Fe and Co too low in energy beside many of their compounds, so one that has been made can seem unstable, most of all where that element is among its competing phases.", "r²SCAN can give a metal moments that are too large, or that the real one lacks, and can choose the wrong order."], "structure": {"origin_choice": 2, "cell": {"a": 3.816, "c": 6.598}, "sites": [["Mg", "2c", 0.25, 0.25, 0.3361], ["Fe", "2a", 0.75, 0.25, 0], ["Ge", "2c", 0.25, 0.25, 0.753]], "relaxed_in": "r²SCAN", "starting_structure": "a calculated one, made by putting other elements into a structure from the Materials Project or the Crystallography Open Database and relaxing it with the learned potential PET-OMat"}, "values": {"plasma_frequency_eV": 4.67, "rms_fermi_velocity_1e5_m_per_s": 5.75, "resistivity_times_mean_free_path_1e-16_ohm_m2": 14.7, "lowest_plasma_frequency_eV": 3.83, "highest_plasma_frequency_eV": 5.04, "resistivity_times_mean_free_path_along_best_axis_1e-16_ohm_m2": 11.9, "resistivity_times_mean_free_path_along_worst_axis_1e-16_ohm_m2": 27.4, "spin_polarisation_of_current_percent": 68}, "ground_state": {"method": "r²SCAN", "program": "dft", "energy_above_hull_meV_per_atom": 43, "magnetic_order": "ferromagnetic"}, "notes_on_the_results": {"notes": ["The plasma frequency is 5.04 eV in the ab plane and 3.83 along c, with a root mean square of 4.67.", "The resistivity times λ is 11.9 × 10⁻¹⁶ Ω m² in the ab plane and 27.4 along c, with a harmonic mean of 14.7.", "The mean plasma frequency is 4.28 eV for the majority spin and 1.86 eV for the minority spin, which add in squares. In these sums the two spins have 0.18 and 0.22 states per eV and atom, with root-mean-square velocities of 7.83 and 3.11 × 10⁵ m/s. With one relaxation time, the current's spin polarisation is 68%, in favour of the majority spin."]}, "run_times": {"this_property": ["r²SCAN single point with band energies, 3 runs (6 atoms, 1,024 k-points, spin-polarised): from 9 s (bands at 84 k-points) to 16 s (bands at 320 k-points) on 16 vCPUs (AMD EPYC), summing to 37 s.", "BoltzTraP2, band interpolation and Boltzmann transport, 2 runs (6 atoms, 8 bands): 11 s (84 irreducible k-points) and 15 s (196 irreducible k-points) on 4 vCPUs (AMD EPYC).", "Together these used 12 vCPU-minutes."]}}